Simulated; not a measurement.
{"formula": "ZnSnO3", "space_group": "R3c", "property": "vacancy", "of": {"defect": "Sn vacancy", "charge": 0}, "method": {"name": "r²SCAN supercell, relaxed in a fixed cell", "program": "our DFT code", "known_error": "In 25 pure metals the vacancy's energy was 0.3 eV from the measured one on average and up to 1.1 eV off, and five vacancies other than O's in compounds with a gap were 0.2 to 1.1 eV too low; no alloy or metallic compound was checked, and of magnetic compounds only two oxides, whose O vacancies were 0.3 and 0.9 eV too high."}, "notes": ["Those differ slightly, which adds to the error of any difference between the runs, and can by itself fail a check.", "It is in a supercell of 80 atoms that repeats every 10.5 Å.", "In the compound the chemical potential of Sn is at most its element's, and wherever it is lower, the vacancy costs less by as much.", "Only the neutral defect was calculated, though in a crystal with a gap a charged one may cost less.", "The values leave out spin–orbit coupling.", "The remaining notes are on the crystal's structure and ground state.", "The gap of an oxide of Zn, Cd, In or tetravalent Sn in r²SCAN is often half the real one."], "caution": "The crystal's structure or ground state is in some doubt; see the notes after the results.", "values": {"formation_energy_with_its_atom_put_in_its_element_eV": 10.49, "the_same_with_no_atom_moved_eV": 12.8, "element_as": "grey Sn (space group Fd-3m)", "change_of_net_moment_muB": 2.0}, "structure": {"cell": {"a": 5.27, "c": 14.02}, "sites": [["Zn", "6a", 0, 0, 0], ["Sn", "6a", 0, 0, 0.2179], ["O", "18b", 0.0358, 0.3569, 0.2876]], "relaxed_in": "r²SCAN", "starting_structure": "a calculated one from the Materials Project"}, "ground_state": {"method": "r²SCAN", "program": "our DFT code", "energy_above_hull_meV_per_atom": 32, "magnetic_order": "none"}, "notes_on_the_results": {"notes": ["Relaxing moves the nearest atoms: 6 O by between 1.04 Å inwards and 0.17 Å outwards. That counts only the distance from the site, and the whole move is up to 1.89 Å. The distances that shorten by 0.4 Å or more, to under 3.6 Å, are 1 O–O from 3.11 to 1.25 Å, 3 Zn–Zn from 3.84 to 3.40 Å, 1 O–Sn from 3.91 to 3.18 Å, 1 O–Zn from 3.48 to 3.05 Å, 1 O–Zn from 4.78 to 3.09 Å, 1 O–Zn from 4.04 to 3.22 Å and 7 more, which may include new bonds.", "The crystal's gap in r²SCAN is 2.00 eV, and the vacancy leaves 6.0 electrons in it, about 0.5 eV above the valence band, and 1.0 empty states in it, about 1.6 eV above the valence band. Further empty levels lie down to about 0.2 eV under the conduction band, and further filled levels lie up to about 0.2 eV above the valence band.", "A learned potential (PET-OMat) gave DFT its first guess. It also pushed the atoms around this vacancy to look for other minima, and the lowest that it reached in that way led DFT to a higher form. Six further starting structures for DFT had a new bond or two between the vacancy's anions. Those gave no clearly lower form. The potential also relaxed nearby atoms of other elements into the empty site. Only its lowest result was a further starting structure for DFT, with one Zn moved in from 3.4 Å away, though the nearest Zn lies at 3.1 Å. That gave no clearly lower form. No run began with a new bond between the anions around the site that the Zn left, which might lower the form with the moved Zn. Each guess in which two O had paired was also relaxed with spin on them from its first step. That gave the lowest form. Such a search can miss a still lower form. Also relaxed: the same site from a pushed guess, 0.22 eV higher (its largest move is O's 1.98 Å, its shortest new contact is O–O at 1.46 Å and its highest filled level lies about 0.8 eV above the valence band); the same site from a starting structure with another element's atom in the empty site, 0.44 eV higher (its largest move is Zn's 3.47 Å and its shortest new contact is O–Zn at 2.00 Å); the same site from a starting structure with bonded anions, 0.53 eV higher (its largest move is O's 1.44 Å, its shortest new contact is O–O at 1.27 Å and its highest filled level lies about 0.5 eV above the valence band); the same site from a starting structure with bonded anions, 0.95 eV higher; the same site from its first guess, 1.07 eV higher; the same site from a starting structure with bonded anions, 2.63 eV higher; the same site from a starting structure with bonded anions, 2.67 eV higher. Part of that comparison is only on the relaxation's coarser k-points.", "The remaining notes are on the crystal's structure and ground state.", "Only estimates put some other structures of this formula higher, so one may still be lower. They rest partly on a stored DFT result in VASP's r²SCAN+rVV10, shifted by a fit to the scale of our DFT code's r²SCAN, and partly on a structure that a learned potential relaxed, and DFT didn't."]}, "run_times": {"this_property": ["The learned potential PET-OMat, relaxations of a supercell with a vacancy (79 atoms, 1 defect position): 79 s on 16 vCPUs (Intel Xeon).", "Our DFT code, r²SCAN relaxation in a fixed cell, 15 runs (79 atoms, 9 k-points): from 31 s (6 steps) to 6.4 min (spin-polarised, 8 steps) on 16 vCPUs, summing to 28 min.", "Our DFT code, r²SCAN relaxation in a fixed cell, 2 runs (9 k-points, 5 steps): 3.1 min (80 atoms) and 6.8 min (79 atoms) on 4 vCPUs (Intel Xeon).", "Our DFT code, r²SCAN single point, 24 runs (79 atoms): from 16 s (9 k-points) to 87 s (9 k-points, spin-polarised) on 16 vCPUs, summing to 20 min.", "Our DFT code, r²SCAN single point, 10 runs: from 4 s (10 atoms, 72 k-points) to 9.1 min (79 atoms, 9 k-points, spin-polarised) on 4 vCPUs (Intel Xeon), summing to 36 min.", "Our DFT code, r²SCAN single point (79 atoms, 9 k-points, spin-polarised): 10 min on 4 vCPUs (Intel Xeon).", "Together these used 17 vCPU-hours.", "Its runs, timed or not, include those on the perfect crystal, but not any shared ones behind its element's energy.", "Besides those, the learned potential PET-OMat, relaxations with an atom of another element moved into the empty site: 6 min on 16 vCPUs (Intel Xeon), for 64 vacancies at once."]}}